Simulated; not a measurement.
{"formula": "SrY5Mg6", "space_group": "Immm", "property": "plasma frequency and Fermi velocity", "method": {"name": "r²SCAN", "program": "The DFT code and BoltzTraP2 26.3.1", "known_error": "In our tests on 28 metals, its plasma frequencies missed the measured ones by 13% in the median and were mostly too high, most of all in the magnets Fe and FeSn, at 1.7 and 2.6 times the measured."}, "notes": ["BoltzTraP2 interpolated the bands from 5117 irreducible k-points. The sums over the Fermi surface are at 300 K, without spin–orbit coupling. The plasma frequency is Drude's, unscreened. All electrons are taken to have one mean free path λ, which isn't calculated. Correlations that make electrons heavier are left out.", "These are the figures of the magnetic order that is given, and can change much with that order.", "The remaining notes are on the crystal's structure and ground state.", "r²SCAN can give a metal moments that are too large, or that the real one lacks, and can choose the wrong order."], "values": {"plasma_frequency_eV": 2.99, "rms_fermi_velocity_1e5_m_per_s": 3.44, "resistivity_times_mean_free_path_1e-16_ohm_m2": 20.3, "lowest_plasma_frequency_eV": 2.85, "highest_plasma_frequency_eV": 3.15, "resistivity_times_mean_free_path_along_best_axis_1e-16_ohm_m2": 18.5, "resistivity_times_mean_free_path_along_worst_axis_1e-16_ohm_m2": 21.5, "spin_polarisation_of_current_percent": 3}, "structure": {"cell": {"a": 5.47, "b": 7.763, "c": 16.398}, "sites": [["Sr", "2a", 0, 0, 0], ["Y", "2d", 0.5, 0, 0.5], ["Y", "4i", 0, 0, 0.3323], ["Y", "4j", 0.5, 0, 0.1649], ["Mg", "4h", 0, 0.2327, 0.5], ["Mg", "8l", 0, 0.2581, 0.1712]], "relaxed_in": "r²SCAN", "starting_structure": "a calculated one from the Alexandria database"}, "ground_state": {"method": "r²SCAN", "program": "dft", "energy_above_hull_meV_per_atom": 34, "magnetic_order": "ferromagnetic"}, "notes_on_the_results": {"notes": ["The plasma frequency is 3.15 eV along a, 2.96 along c and 2.85 along b, with a root mean square of 2.99.", "The resistivity times λ is 18.5 × 10⁻¹⁶ Ω m² along a, 21.2 along b and 21.5 along c, with a harmonic mean of 20.3.", "The mean plasma frequency is 2.15 eV for the majority spin and 2.08 eV for the minority spin, which add in squares. In these sums the two spins have 0.42 and 0.42 states per eV and atom, with root-mean-square velocities of 3.50 and 3.38 × 10⁵ m/s. With one relaxation time, the current's spin polarisation is 3%, in favour of the majority spin."]}, "run_times": {"this_property": ["r²SCAN single point with band energies, 16 runs (12 atoms, 243 k-points, spin-polarised): from 25 s (bands at 249 k-points) to 3.7 min (bands at 867 k-points) on 16 vCPUs, summing to 25 min.", "BoltzTraP2, band interpolation and Boltzmann transport, 5 runs (12 atoms, 16 bands): from 4 s (42 irreducible k-points) to 17 s (1,734 irreducible k-points) on 4 vCPUs (Intel Xeon), summing to 39 s.", "BoltzTraP2, band interpolation and Boltzmann transport (12 atoms, 16 bands, 5,117 irreducible k-points): 91 s on 32 vCPUs (AMD EPYC).", "Together these used 7.6 vCPU-hours."]}}